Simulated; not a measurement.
{"material": "amorphous La₀.₈Si₀.₂O₀.₉₇N₀.₄₂ on monolayer MoS₂", "family": "amorphous insulators on monolayer channels", "design": {"channel": "MoS2", "host": "La", "guest": "Si", "share": 0.2, "nitrogen": 0.3}, "what": "one cell of amorphous La₀.₈Si₀.₂O₀.₉₇N₀.₄₂", "formula": "La33N17O40Si8", "method": "Quenched from the melt with the learned potential PET-MAD, which also gave the vibrations, and relaxed with its cell in r²SCAN (our DFT code). The gap with vibrations is from one snapshot, so its difference from the gap at rest is noisy. A gap is at Γ. It passes over one filled level for every 20 anions, and up to as many empty ones that are spread over fewer than ten atoms. The optical permittivity is from r²SCAN in VASP.", "check_against_measurements": {"summary": "This method failed its check, against 20 barriers for holes by photoemission on MoS₂ and WS₂ of one or more layers. A change of insulator was 1.31 eV off (root mean square), where 0.5 was allowed and predicting no change gives 1.28. The values were 1.0 eV off, and the worst, one each of TiO₂ and ZnO, 2.5 eV. Three changes of channel on silica were 0.95 eV off, against 0.57. Six conduction edges by internal photoemission were from 0.4 eV too low to 1.4 eV too high. These figures are from before hydrogen was tethered to the anions in the melt. The channel's gap, which the barrier for electrons subtracts, is unchecked, as are the density, the permittivity and the bonds.", "properties": {}}, "caveats": ["By our own rule, a cell is partly crystallised if its cations' strongest Bragg peak is over half a perfect crystal's. Glassy ones have 0.15 to 0.4 of it, and some lie between.", "The hybrid's gaps of these glasses can miss those of real films by about 2 eV either way. Silica's is 9.9 eV against a measured 8.9 (Afanas'ev and Stesmans, 2000)."], "quench_ps": 13.8, "partly_crystallised": false, "density_g_cm3": 5.569, "optical_permittivity_zz": 4.702, "gap_ev": {"r2scan": 2.363, "hse06": 3.078, "dielectric_dependent_pbe0": 3.539, "dielectric_dependent_pbe0_with_vibrations": 3.157}, "cations": {"La": {"anions_around": 6.03, "median_bond_angstrom": 2.52}, "Si": {"anions_around": 4.0, "median_bond_angstrom": 1.662}}, "largest_force_left_ev_angstrom": 0.243, "structure_from_learned_potential": {"lattice_angstrom": [[11.986, 0.0, 0.0], [0.0, 11.986, 0.0], [0.0, 0.0, 11.986]], "sites_fractional": [["N", 0.0778, 0.8436, 0.4016], ["La", 0.7631, 0.1109, 0.6451], ["La", 0.9836, 0.0232, 0.4079], ["La", 0.6084, 0.8567, 0.1061], ["N", 0.0805, 0.8738, 0.7468], ["O", 0.0429, 0.1925, 0.3244], ["Si", 0.9675, 0.9503, 0.7232], ["La", 0.0347, 0.5044, 0.6243], ["La", 0.8066, 0.4052, 0.8202], ["La", 0.4971, 0.6904, 0.5829], ["O", 0.7832, 0.8017, 0.8704], ["N", 0.8337, 0.808, 0.431], ["La", 0.3414, 0.9875, 0.3692], ["La", 0.6689, 0.9158, 0.4248], ["N", 0.7938, 0.0854, 0.4562], ["O", 0.9108, 0.4593, 0.9806], ["O", 0.0068, 0.2923, 0.6091], ["O", 0.7778, 0.537, 0.1562], ["La", 0.4296, 0.7071, 0.3026], ["O", 0.1181, 0.4182, 0.0375], ["La", 0.1694, 0.1629, 0.1659], ["La", 0.8314, 0.6616, 0.0102], ["O", 0.9746, 0.6717, 0.3111], ["O", 0.2346, 0.3972, 0.6264], ["N", 0.7898, 0.9767, 0.0262], ["Si", 0.8292, 0.9341, 0.1574], ["O", 0.9492, 0.9697, 0.2065], ["O", 0.5406, 0.0786, 0.3867], ["N", 0.3669, 0.4782, 0.9781], ["La", 0.7429, 0.4243, 0.5216], ["Si", 0.5196, 0.1703, 0.487], ["O", 0.6205, 0.8437, 0.6087], ["La", 0.5157, 0.9341, 0.763], ["O", 0.3203, 0.9852, 0.7542], ["N", 0.6669, 0.6032, 0.505], ["O", 0.5368, 0.1153, 0.6124], ["La", 0.1905, 0.842, 0.573], ["O", 0.9206, 0.2322, 0.8072], ["O", 0.4557, 0.7573, 0.7689], ["N", 0.2973, 0.1131, 0.0148], ["Si", 0.7923, 0.9355, 0.8904], ["La", 0.7238, 0.1899, 0.316], ["O", 0.2194, 0.619, 0.6334], ["Si", 0.3081, 0.5131, 0.616], ["N", 0.4193, 0.5109, 0.7017], ["La", 0.3064, 0.1391, 0.6537], ["O", 0.0525, 0.1301, 0.0169], ["O", 0.0847, 0.5058, 0.8364], ["La", 0.2739, 0.4885, 0.1422], ["O", 0.2042, 0.0309, 0.5149], ["O", 0.9922, 0.0798, 0.6673], ["La", 0.5331, 0.3444, 0.7171], ["N", 0.4003, 0.2418, 0.8069], ["O", 0.443, 0.8791, 0.2143], ["O", 0.8183, 0.7958, 0.1513], ["O", 0.7214, 0.2982, 0.6818], ["N", 0.6249, 0.4397, 0.8881], ["N", 0.5898, 0.2906, 0.4621], ["La", 0.1551, 0.0305, 0.8847], ["N", 0.0354, 0.6443, 0.0067], ["N", 0.3698, 0.8063, 0.4601], ["N", 0.067, 0.4543, 0.4134], ["O", 0.1684, 0.8539, 0.9847], ["O", 0.9173, 0.9871, 0.8492], ["La", 0.7608, 0.6518, 0.3235], ["La", 0.4636, 0.1685, 0.9692], ["La", 0.088, 0.8159, 0.1908], ["La", 0.2545, 0.3739, 0.8531], ["N", 0.9968, 0.679, 0.5437], ["La", 0.3309, 0.9223, 0.0669], ["Si", 0.0388, 0.5071, 0.9685], ["O", 0.5033, 0.9703, 0.971], ["La", 0.8022, 0.7251, 0.6247], ["O", 0.8636, 0.9155, 0.648], ["La", 0.1481, 0.2923, 0.4446], ["O", 0.7251, 0.9822, 0.2331], ["La", 0.1591, 0.6164, 0.4043], ["Si", 0.9659, 0.7565, 0.4268], ["O", 0.2433, 0.67, 0.2268], ["La", 0.8782, 0.1614, 0.9966], ["N", 0.2156, 0.9808, 0.2181], ["O", 0.8449, 0.5252, 0.6791], ["O", 0.2753, 0.3267, 0.2731], ["O", 0.3829, 0.2009, 0.4754], ["O", 0.6167, 0.7664, 0.2908], ["O", 0.6058, 0.6668, 0.0365], ["La", 0.1396, 0.7198, 0.8571], ["O", 0.1416, 0.2041, 0.7679], ["O", 0.7962, 0.3817, 0.3469], ["O", 0.4668, 0.5022, 0.2313], ["La", 0.9243, 0.4107, 0.2218], ["La", 0.4315, 0.3846, 0.3786], ["La", 0.4863, 0.5984, 0.8752], ["O", 0.7025, 0.0092, 0.8175], ["Si", 0.0166, 0.2092, 0.7139], ["O", 0.3487, 0.5308, 0.482], ["O", 0.8303, 0.2582, 0.152], ["La", 0.604, 0.4813, 0.0885]]}, "structure_after_r2scan": {"lattice_angstrom": [[11.752, 0.129, 0.165], [0.129, 11.372, -0.12], [0.165, -0.12, 12.694]], "sites_fractional": [["N", 0.0921, 0.8248, 0.3831], ["La", 0.778, 0.0765, 0.6273], ["La", 0.9855, 0.0155, 0.3952], ["La", 0.6181, 0.8588, 0.098], ["N", 0.1282, 0.8881, 0.7499], ["O", 0.0655, 0.203, 0.3704], ["Si", 0.9943, 0.9395, 0.7467], ["La", 0.0307, 0.5081, 0.6354], ["La", 0.7825, 0.3785, 0.7916], ["La", 0.4802, 0.7152, 0.5853], ["O", 0.7452, 0.8586, 0.9277], ["N", 0.847, 0.7975, 0.412], ["La", 0.2959, 0.949, 0.3688], ["La", 0.6748, 0.9103, 0.4004], ["N", 0.7953, 0.0803, 0.4437], ["O", 0.9017, 0.4763, 0.9296], ["O", 0.0156, 0.2984, 0.6749], ["O", 0.7911, 0.5419, 0.134], ["La", 0.4489, 0.6974, 0.2824], ["O", 0.1118, 0.4027, 0.9909], ["La", 0.1921, 0.1942, 0.2044], ["La", 0.8352, 0.6729, 0.0035], ["O", 0.9905, 0.6242, 0.3231], ["O", 0.2629, 0.3807, 0.6577], ["N", 0.8392, 0.0538, 0.0326], ["Si", 0.8432, 0.9755, 0.1478], ["O", 0.9563, 0.9966, 0.2142], ["O", 0.501, 0.0339, 0.3983], ["N", 0.3228, 0.556, 0.9224], ["La", 0.6802, 0.4423, 0.5252], ["Si", 0.4518, 0.1593, 0.4439], ["O", 0.6621, 0.9144, 0.6027], ["La", 0.5866, 0.9015, 0.7947], ["O", 0.404, 0.8746, 0.7172], ["N", 0.6456, 0.6368, 0.4808], ["O", 0.3937, 0.1487, 0.5636], ["La", 0.1611, 0.8098, 0.5754], ["O", 0.9253, 0.2282, 0.8624], ["O", 0.6167, 0.7141, 0.7385], ["N", 0.2985, 0.1537, 0.0382], ["Si", 0.8089, 0.9851, 0.9165], ["La", 0.7068, 0.2065, 0.3214], ["O", 0.2428, 0.6138, 0.6258], ["Si", 0.3281, 0.4971, 0.611], ["N", 0.4596, 0.5076, 0.6628], ["La", 0.2932, 0.0391, 0.709], ["O", 0.0204, 0.2158, 0.1136], ["O", 0.0924, 0.5256, 0.8204], ["La", 0.2487, 0.5242, 0.1003], ["O", 0.18, 0.0234, 0.5305], ["O", 0.9802, 0.0795, 0.7037], ["La", 0.4938, 0.2886, 0.6686], ["N", 0.4059, 0.1909, 0.8005], ["O", 0.4434, 0.8698, 0.1987], ["O", 0.8501, 0.8305, 0.1247], ["O", 0.6948, 0.2736, 0.6592], ["N", 0.6165, 0.4015, 0.9013], ["N", 0.5421, 0.2746, 0.4343], ["La", 0.0772, 0.0722, 0.9832], ["N", 0.0524, 0.64, 0.009], ["N", 0.3522, 0.7595, 0.4392], ["N", 0.0893, 0.427, 0.4729], ["O", 0.1584, 0.8791, 0.0013], ["O", 0.9407, 0.9503, 0.8686], ["La", 0.7761, 0.6248, 0.3092], ["La", 0.4857, 0.1802, 0.9585], ["La", 0.0798, 0.8094, 0.1797], ["La", 0.2499, 0.3658, 0.8502], ["N", 0.0088, 0.6792, 0.5363], ["La", 0.3285, 0.9461, 0.0709], ["Si", 0.0371, 0.5104, 0.9415], ["O", 0.5103, 0.975, 0.9712], ["La", 0.7891, 0.7269, 0.6031], ["O", 0.9012, 0.8835, 0.6705], ["La", 0.1747, 0.2462, 0.5186], ["O", 0.7245, 0.0038, 0.2176], ["La", 0.1929, 0.603, 0.3958], ["Si", 0.9792, 0.7372, 0.4164], ["O", 0.2419, 0.6812, 0.2158], ["La", 0.8615, 0.2837, 0.0465], ["N", 0.2036, 0.989, 0.2145], ["O", 0.8165, 0.5146, 0.6541], ["O", 0.2173, 0.4115, 0.2604], ["O", 0.3355, 0.19, 0.3714], ["O", 0.6379, 0.752, 0.2573], ["O", 0.615, 0.6666, 0.0099], ["La", 0.1813, 0.7195, 0.8748], ["O", 0.1405, 0.1752, 0.8141], ["O", 0.7907, 0.4003, 0.3739], ["O", 0.4461, 0.5013, 0.1884], ["La", 0.9945, 0.3912, 0.3323], ["La", 0.4047, 0.3826, 0.3295], ["La", 0.5143, 0.577, 0.8499], ["O", 0.7345, 0.0552, 0.8295], ["Si", 0.0157, 0.2023, 0.7652], ["O", 0.3416, 0.4761, 0.4802], ["O", 0.6952, 0.2888, 0.149], ["La", 0.6156, 0.4718, 0.0841]]}, "run_times": ["r²SCAN and HSE06 on the channel in our DFT code, 2 runs (3 to 12 atoms): 8 to 30 s each on 16 vCPUs (AMD EPYC, Intel Xeon).", "melt, quench and vibrations of the glass with PET-MAD, 6 runs (98 atoms): 1,778 to 2,466 s each on 4 vCPUs (AMD EPYC).", "r²SCAN relaxation of the glass in our DFT code, 6 runs (98 atoms): 191 to 949 s each on 16 vCPUs (AMD EPYC, Intel Xeon).", "levels of the glass in our DFT code, once with HSE06 and twice with dielectric-dependent PBE0, 6 runs (98 atoms): 305 to 619 s each on 16 vCPUs (AMD EPYC, Intel Xeon).", "melt and quench of the film with PET-MAD, 16 runs (119 atoms): 1,715 to 2,528 s each on 4 vCPUs (AMD EPYC).", "relaxation of the sheet on the film with PET-MAD and D3, 16 runs (155 atoms): 353 to 693 s each on 4 vCPUs (AMD EPYC).", "r²SCAN+rVV10 relaxation of the stack in our DFT code, 15 runs (155 atoms): 92 to 484 s each on 16 vCPUs (AMD EPYC, Intel Xeon).", "r²SCAN+rVV10 relaxation of the stack in our DFT code, with no result as it stopped with an error, 2 runs: 396 to 508 s each on 16 vCPUs (AMD EPYC)."]}